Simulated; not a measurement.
{"reaction": "GeH3F → GeH2F + H", "what": "Loss of H from fluorogermane as a radical, in the gas", "about": "Each species is calculated as one uncharged molecule in vacuum, in its lowest form found, whatever its form in a real solid, liquid or vapour. Molecules are chosen to fill series, and some have never been made.", "series": ["Loss of H from MH3F as a radical, in the gas", "Loss of X from GeFX3 as a radical, in the gas", "Loss of H from GeH3Z as a radical, in the gas", "Loss of H from GeHₙF₄₋ₙ as a radical, in the gas"], "method": {"program": "The DFT code, in Gaussian basis sets, with all electrons and scalar relativity (X2C).", "structures": "Shapes, conformers and spins were searched with the learned potential OrbMol-v2. The lowest few of each spin were then relaxed in PBE0-D3(BJ), which also gave the harmonic vibrations. That used x2c-TZVPPall on C and H, and the energies' basis on other atoms.", "energies": "Single points on those structures, each with a search for lower electronic states, in x2c-TZVPPall (quadruple zeta from K on) with added diffuse functions, and with no counterpoise correction. Open shells are unrestricted, and so is a singlet where that lowers it. Each species has the spin that is lowest in ωB97M-V, which is the main method. ωB97M(2) is a double hybrid.", "CCSD(T)": "On restricted Hartree–Fock orbitals, in x2c-TZVPPall, plus MP2's change on going to x2c-QZVPPall with added diffuse functions. Hf to Hg instead have cc-pwCVTZ-PP and cc-pwCVQZ-PP, with core potentials. The valence is correlated, with any shells just under it, and the rest is frozen. It isn't extrapolated to a complete basis.", "thermal_terms": "An ideal gas at 1 bar, of rigid rotors with PBE0-D3(BJ)'s unscaled harmonic vibrations. The entropy of modes under about 100 cm⁻¹ is damped by Grimme's formula. Only one conformer counts, so entropies and free energies of floppy molecules are rough. All the methods share these terms, and the spin–orbit shift.", "charges_and_bond_orders": "Intrinsic charges and spin populations come from the DFT code's own form of intrinsic atomic orbitals, and bond orders are Wiberg–Mayer indices in similar orbitals.", "spin_orbit_coupling": "Only degenerate radicals' first-order lowering is counted, from their PBE0 orbitals, or for a free atom from the DFT code's built-in PBE atom."}, "check_against_measurements": "On 36 measured main-group bond enthalpies (nearly all to H, halogens or alkyls, and none of them to Ga or In), ωB97M-V is off by a mean of 10 kJ/mol (3.1%), and passes the marks that were set beforehand. Its changes between like molecules are 18% off, and 40 of the 40 clear ones have the right sign. The other methods' mean errors are PBE0-D3(BJ) 4.7% on 39, r²SCAN-D4 5.4% on 39, ωB97M(2) 3.3%, CCSD(T) 3.3% on 38. Cases that the two ωB97M functionals were probably fitted to don't count for those.", "check_of_the_search": "Of 139 random reactions that were searched again, with 2.5 times the effort and other random starts, 0 of 263 species and 2 of 32 saddles came out over 4 kJ/mol lower. The largest fall in a barrier was 41 kJ/mol (13%). The reaction enthalpies moved by a mean of 0.1 kJ/mol (0.04%). That leaves out 1 whose repeat hadn't ended.", "products_less_reactants": {"enthalpy_at_298_K_kJ_per_mol": {"ωB97M-V": 349.1, "PBE0-D3(BJ)": 339.6, "r²SCAN-D4": 340.9, "ωB97M(2)": 355.5, "CCSD(T)": 359.0}, "agreement": "The 5 values agree on its sign. They span 19 kJ/mol, or 6% of ωB97M-V's.", "its_parts_kJ_per_mol": {"ωB97M-V electronic energy": 368.1, "spin–orbit shift": 0.0, "PBE0-D3(BJ) zero-point energy": -24.9, "heating to 298 K": 5.9}, "PBE0-D3(BJ)_entropy_at_298_K_J_per_mol_K": 126, "ωB97M-V_Gibbs_energy_at_1_bar_kJ_per_mol": {"298 K": 311, "500 K": 285, "700 K": 258}, "D3(BJ)_dispersion's_part_of_PBE0's_value_kJ_per_mol": 1.0}, "the_broken_bond_in_PBE0-D3(BJ)": {"ligand": "H", "distances_Å": {"Ge–H": 1.524}, "bond_order": 0.94, "relaxed_force_constant_N_per_m": 276, "ligand's_intrinsic_charge_e": -0.1, "ligand's_Bader_charge_e": -0.33, "electronic_energy_to_part_the_unrelaxed_fragments_kJ_per_mol": 359, "their_relaxation_afterwards_kJ_per_mol": {"the rest": -1, "the ligand": 0}}, "ceilings_on_the_rate": {"method": "A rough ceiling, as no path was searched: the equilibrium constant, times the rate at which the two products would rejoin if every collision of hard spheres 5 Å across did so, and at most kT/h. A barrier to rejoining, a change of spin or the need to line up makes the real rate lower, perhaps by powers of ten. It's the forward rate alone, in the high-pressure limit, so a small molecule at a reactor's pressure can be far slower, and a surface far faster. The rates aren't checked against measurements, and an error of 10 kJ/mol changes one 8-fold at 300 °C. The methods share their entropies, whose error can be tenfold too, and isn't in the spread.", "200 °C": {"log10_of_the_rate_per_s": {"ωB97M-V": -21.3, "PBE0-D3(BJ)": -20.2, "r²SCAN-D4": -20.4, "ωB97M(2)": -22.0, "CCSD(T)": -22.4}, "spread_across_methods_in_powers_of_ten": 2.1, "in_ωB97M-V": {"set_by": "the products' parting", "ΔH_kJ_per_mol": 351, "log10_of_the_prefactor_of_exp(−ΔH/RT)_per_s": 17.5}}, "300 °C": {"log10_of_the_rate_per_s": {"ωB97M-V": -14.6, "PBE0-D3(BJ)": -13.7, "r²SCAN-D4": -13.8, "ωB97M(2)": -15.1, "CCSD(T)": -15.5}, "spread_across_methods_in_powers_of_ten": 1.8, "in_ωB97M-V": {"set_by": "the products' parting", "ΔH_kJ_per_mol": 352, "log10_of_the_prefactor_of_exp(−ΔH/RT)_per_s": 17.6}}, "400 °C": {"log10_of_the_rate_per_s": {"ωB97M-V": -9.8, "PBE0-D3(BJ)": -9.1, "r²SCAN-D4": -9.2, "ωB97M(2)": -10.3, "CCSD(T)": -10.6}, "spread_across_methods_in_powers_of_ten": 1.5, "in_ωB97M-V": {"set_by": "the products' parting", "ΔH_kJ_per_mol": 353, "log10_of_the_prefactor_of_exp(−ΔH/RT)_per_s": 17.6}}}, "species": [{"species": "GeH3F", "name": "fluorogermane", "formula": "H3FGe", "spin": "singlet", "starts_relaxed": {"by the learned potential": 16, "by DFT, until clearly higher": 3}, "in_PBE0-D3(BJ)": {"bonds_to_the_centre": [{"ligand": "H", "count": 3, "distances_Å": {"Ge–H": 1.524}, "bond_order": 0.94, "relaxed_force_constant_N_per_m": 276, "ligand's_intrinsic_charge_e": -0.1}, {"ligand": "F", "count": 1, "distances_Å": {"Ge–F": 1.739}, "bond_order": 0.66, "relaxed_force_constant_N_per_m": 424, "ligand's_intrinsic_charge_e": -0.56}], "angles_degrees": {"F–Ge–H": [106], "H–Ge–H": [113]}, "centre's_charge_e": {"intrinsic": 0.86, "Bader": 1.73}, "dipole_moment_D": 2.23, "highest_filled_level_eV": -9.7, "orbital_gap_eV": 9.14, "zero_point_energy_kJ_per_mol": 66.5, "entropy_at_298_K_J_per_mol_K": 252, "strongest_harmonic_infrared_bands_[cm⁻¹,km/mol]": [[637, 71], [689, 110], [873, 166], [2171, 25], [2183, 243]], "atoms_Å": "Ge 0.000 0.000 0.000; H -0.686 -1.346 -0.203; H -0.951 1.178 -0.179; H 0.785 0.070 1.305; F 1.176 0.136 -1.274"}}, {"species": "GeH2F", "name": "fluorodihydridogermanium", "formula": "H2FGe", "spin": "doublet", "⟨S²⟩_in_ωB97M-V": 0.752, "starts_relaxed": {"by the learned potential": 16, "by DFT, until clearly higher": 3}, "in_PBE0-D3(BJ)": {"bonds_to_the_centre": [{"ligand": "H", "count": 2, "distances_Å": {"Ge–H": 1.542}, "bond_order": 0.94, "relaxed_force_constant_N_per_m": 247, "ligand's_intrinsic_charge_e": -0.09}, {"ligand": "F", "count": 1, "distances_Å": {"Ge–F": 1.742}, "bond_order": 0.72, "relaxed_force_constant_N_per_m": 414, "ligand's_intrinsic_charge_e": -0.55}], "angles_degrees": {"F–Ge–H": [105], "H–Ge–H": [114]}, "centre's_charge_e": {"intrinsic": 0.72, "Bader": 1.34}, "centre's_intrinsic_spin_population": 0.83, "dipole_moment_D": 2.08, "highest_filled_level_eV": -6.8, "orbital_gap_eV": 3.54, "zero_point_energy_kJ_per_mol": 41.6, "entropy_at_298_K_J_per_mol_K": 263, "strongest_harmonic_infrared_bands_[cm⁻¹,km/mol]": [[623, 21], [676, 114], [828, 42], [2028, 53], [2092, 166]], "atoms_Å": "Ge 0.000 0.000 0.000; H -1.080 -0.770 -0.788; H 1.323 0.176 -0.774; F -0.636 1.611 0.189"}}, {"species": "H", "name": "hydrogen atom", "formula": "H", "smiles": "[H]", "spin": "doublet", "⟨S²⟩_in_ωB97M-V": 0.75}], "run_times": ["search over shapes, conformers and spins, with the learned potential OrbMol-v2, 2 runs (4 to 5 atoms): 11 to 15 s each on 4 vCPUs (AMD EPYC).", "PBE0-D3(BJ) relaxations and vibrations, in the DFT code, 3 runs (1 to 5 atoms): 4 to 75 s each on 4 vCPUs (AMD EPYC, Intel Xeon).", "single points in four functionals, with PBE0's charges and bond orders, in the DFT code, 3 runs (1 to 5 atoms): 7 to 23 s each on 4 vCPUs (AMD EPYC, Intel Xeon).", "CCSD(T) in a triple-zeta basis, and MP2 in a quadruple-zeta one, in the DFT code, 3 runs (1 to 5 atoms): 2 to 15 s each on 4 vCPUs (AMD EPYC).", "PBE0-D3(BJ) single points of the two unrelaxed fragments, in the DFT code (4 atoms): 6 s on 4 vCPUs (AMD EPYC)."]}